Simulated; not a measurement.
{"formula": "CaAu2S2", "space_group": "I4_1/amd", "property": "large polarons", "method": {"name": "r²SCAN, by Fröhlich's model and Feynman's solution of it, from the band masses, the Born charges and the vibrations at Γ", "program": "dft", "known_error": "In our tests on six simple semiconductors and halides, the electrons' coupling lay within 20% of the value that follows from measurements in five (listed by Devreese, arXiv:cond-mat/0004497) and was half of it in CuCl (whose measured phonon we took from memory), and holes, edges of d or f bands and compounds of Pb, Bi or Po weren't tested."}, "notes": ["Spin–orbit coupling is left out. Where an edge is made of the levels of Au, other than s levels, it can change that carrier's mass severalfold, and the other values change with the mass.", "Masses are in electron masses, at the polar phonons' energy from each band edge, and α is the Fröhlich coupling. The model leaves out short-range forces, which can trap a carrier whatever its α.", "Here k is in the reciprocal vectors of the cell that is given.", "The remaining notes are on the crystal's structure and ground state.", "The gap in r²SCAN is typically 20 to 30% too narrow, by our tests.", "With spin–orbit coupling a gap in r²SCAN is usually too narrow, so it needn't be nearer the real one than the gap without."], "values": {"electron_frohlich_coupling": null, "electron_polaron_binding_meV": null, "electron_polaron_mass_m_e": null, "hole_frohlich_coupling": 1.49, "hole_polaron_binding_meV": 33, "hole_polaron_mass_m_e": 0.78, "mean_longitudinal_polar_phonon_meV": 22}, "structure": {"origin_choice": 2, "cell": {"a": 6.012, "c": 12.358}, "sites": [["Ca", "4a", 0, 0.75, 0.125], ["Au", "8d", 0, 0, 0.5], ["S", "8e", 0, 0.25, 0.1069]], "relaxed_in": "r²SCAN", "starting_structure": "a guess, made by putting other elements into another crystal's structure, and relaxing or resizing it with learned potentials"}, "ground_state": {"method": "r²SCAN", "program": "dft", "energy_above_hull_meV_per_atom": 82, "magnetic_order": "none"}, "notes_on_the_results": {"notes": ["ε∞ is 7.07 and ε₀ is 16.5, and 1/ε∞ − 1/ε₀, as a mean over directions, is 0.0798. The longitudinal polar modes that screen most lie between 11 and 44 meV. One mean stands for them only roughly.", "Electrons, at the zone-boundary point k = (0, 0, 1): the conductivity mass is 0.59, and α uses ⟨√m⟩² = 0.67, over 2 bands. Summed over the polar modes, α is 1.74, and with a mean phonon of 21 meV the length √(ħ/2mω) is 16.4 Å. The polaron is bound by 37.5 meV, and its mass is 0.86. With the band's anisotropy, the coupling is taken to add to the polaron's mass as α = 1.96 would in a round band. The bands' mixing, which is left out, would make the polaron heavier. By direction and band, the masses run from about 0.29 to 1.2 or more, so one mass stands for them only roughly. None of these numbers for the electrons counts as a value, since in r²SCAN another valley at Γ, or a flat stretch of the band, lies within 0.05 eV of their edge, and the model leaves that out.", "Holes, at Γ: the conductivity mass is 0.56, and α uses ⟨√m⟩² = 0.55, over 2 bands. Summed over the polar modes, α is 1.49, and with a mean phonon of 22 meV the length √(ħ/2mω) is 17.8 Å. The polaron is bound by 33.4 meV, and its mass is 0.78. With the band's anisotropy, the coupling is taken to add to the polaron's mass as α = 1.79 would in a round band. By direction and band, the masses run from about 0.13 to 1.6 or more, so one mass stands for them only roughly."]}, "run_times": {"this_property": ["r²SCAN DFPT Γ-point phonons, permittivity and Born charges with their ground state (10 atoms, 75 k-points, further k-points of its own for the field's response): 53 s on 16 vCPUs (Intel Xeon).", "r²SCAN single point with band energies, 4 runs (10 atoms, 75 k-points): from 9 s (bands at 3 k-points) to 21 s (bands at 49 k-points) on 4 vCPUs (Intel Xeon), summing to 60 s.", "Together these used 18 vCPU-minutes."]}}